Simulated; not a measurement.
{"formula": "C8H7NS", "space_group": "P2_1", "property": "electric field gradients and quadrupole couplings", "method": {"name": "r²SCAN+rVV10", "program": "dft", "known_error": "In our tests on 74 crystals, 83 quadrupole couplings of various elements lay typically 10% from the measured ones, and within 25% four times in five, though small ones can be far off."}, "notes": ["The gradients are for atoms at rest. Vzz is the tensor's principal value of largest size. A coupling is the size of eQVzz/h, for the isotope's tabulated quadrupole moment Q (Stone, IAEA, INDC(NDS)-0833, 2021). A site's number counts its element's sites in the structure's order.", "Our tests had no ²H, and no ¹⁴N in a molecule. Where water or a CH₃, NH₃ or NH₄ group turns, a measured coupling is an average, and can be far smaller.", "The remaining notes are on the crystal's structure and ground state.", "In a crystal of molecules, the gap in r²SCAN+rVV10 was typically 35 to 45% narrower than by G₀W₀ in our tests."], "structure": {"cell": {"a": 5.9, "b": 7.249, "c": 8.401, "beta": 97.09}, "sites": [["C", "2a", 0.0418, 0, 0.0034], ["C", "2a", 0.0869, 0.9372, 0.2977], ["C", "2a", 0.1177, 0.988, 0.8537], ["C", "2a", 0.1722, 0.9265, 0.1384], ["C", "2a", 0.3259, 0.9038, 0.8381], ["C", "2a", 0.3804, 0.8414, 0.1219], ["C", "2a", 0.4571, 0.8303, 0.9722], ["C", "2a", 0.4558, 0.1068, 0.4501], ["H", "2a", 0.0132, 0.042, 0.7487], ["H", "2a", 0.0986, 0.45, 0.7119], ["H", "2a", 0.1203, 0.5656, 0.984], ["H", "2a", 0.1423, 0.8222, 0.3763], ["H", "2a", 0.3858, 0.8947, 0.7215], ["H", "2a", 0.3822, 0.2625, 0.04], ["H", "2a", 0.4801, 0.7803, 0.2259], ["N", "2a", 0.3491, 0.5804, 0.5184], ["S", "2a", 0.1774, 0.1511, 0.4102]], "relaxed_in": "r²SCAN+rVV10", "starting_structure": "a measured one from the Crystallography Open Database"}, "values": {"sites": {"C1": {"Vzz_1e21_V_per_m2": 3.0, "asymmetry": 0.12}, "C2": {"Vzz_1e21_V_per_m2": 3.84, "asymmetry": 0.23}, "C3": {"Vzz_1e21_V_per_m2": 3.14, "asymmetry": 0.08}, "C4": {"Vzz_1e21_V_per_m2": 2.38, "asymmetry": 0.68}, "C5": {"Vzz_1e21_V_per_m2": 3.08, "asymmetry": 0.11}, "C6": {"Vzz_1e21_V_per_m2": 2.81, "asymmetry": 0.2}, "C7": {"Vzz_1e21_V_per_m2": 3.16, "asymmetry": 0.04}, "C8": {"Vzz_1e21_V_per_m2": -2.76, "asymmetry": 0.05}, "H1": {"Vzz_1e21_V_per_m2": 2.85, "asymmetry": 0.05, "isotope": "2H", "quadrupole_coupling_size_MHz": 0.197, "highest_NQR_line_MHz": 0.15}, "H2": {"Vzz_1e21_V_per_m2": 2.69, "asymmetry": 0.03, "isotope": "2H", "quadrupole_coupling_size_MHz": 0.186, "highest_NQR_line_MHz": 0.141}, "H3": {"Vzz_1e21_V_per_m2": 2.82, "asymmetry": 0.07, "isotope": "2H", "quadrupole_coupling_size_MHz": 0.195, "highest_NQR_line_MHz": 0.149}, "H4": {"Vzz_1e21_V_per_m2": 2.67, "asymmetry": 0.03, "isotope": "2H", "quadrupole_coupling_size_MHz": 0.185, "highest_NQR_line_MHz": 0.14}, "H5": {"Vzz_1e21_V_per_m2": 2.9, "asymmetry": 0.06, "isotope": "2H", "quadrupole_coupling_size_MHz": 0.2, "highest_NQR_line_MHz": 0.153}, "H6": {"Vzz_1e21_V_per_m2": 2.84, "asymmetry": 0.06, "isotope": "2H", "quadrupole_coupling_size_MHz": 0.197, "highest_NQR_line_MHz": 0.15}, "H7": {"Vzz_1e21_V_per_m2": 2.87, "asymmetry": 0.07, "isotope": "2H", "quadrupole_coupling_size_MHz": 0.199, "highest_NQR_line_MHz": 0.152}, "N": {"Vzz_1e21_V_per_m2": -7.1, "asymmetry": 0.65, "Vzz_axis": "towards a neighbouring C", "isotope": "14N", "quadrupole_coupling_size_MHz": 3.51, "highest_NQR_line_MHz": 3.2}, "S": {"Vzz_1e21_V_per_m2": -25.2, "asymmetry": 0.79, "isotope": "33S", "quadrupole_coupling_size_MHz": 42.3, "highest_NQR_line_MHz": 23.3}}}, "ground_state": {"method": "r²SCAN+rVV10", "program": "dft", "energy_above_hull_meV_per_atom": 234, "magnetic_order": "none"}, "notes_on_the_results": {"notes": ["By Löwdin's projections, N's p orbital along the axis of Vzz holds 1.48 electrons, and the two across it 1.13 each on average. These counts move charge from anions to cations, so they compare only between sites with like neighbours, and to about 0.03 electron. In our tests such counts followed large changes of a gradient, but not always those of about 10%.", "The remaining notes are on the crystal's structure and ground state.", "Its volume ends 6% smaller than in the measured structure from which it began. The calculation leaves out thermal and zero-point expansion."]}, "run_times": {"this_property": ["r²SCAN+rVV10 single point with electric field gradients (34 atoms, 120 k-points): 14 s on 16 vCPUs (AMD EPYC).", "r²SCAN+rVV10 single point (34 atoms, 120 k-points): 27 s on 16 vCPUs (Intel Xeon).", "Together these used 11 vCPU-minutes."]}}